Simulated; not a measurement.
{"formula": "TiPdGe", "space_group": "Pnma", "property": "Seebeck coefficient against doping and temperature", "of": {"carriers": "holes"}, "method": {"name": "Boltzmann equation at a constant relaxation time, on HSE06's bands with spin–orbit coupling, as our own script fitted them to its levels and r²SCAN's", "program": "The DFT code and BoltzTraP2 26.3.1", "known_error": "In our tests on five undoped semimetals at 300 K, it had the wrong sign in two, and missed the measured coefficients by 8 to 79 μV/K, while it gave another, Fe₂VAl, a false gap of about 1 eV. In later tests with the DFT code on ScAs and WSi₂, whose bands overlap by over 1 eV, it had the right signs, and missed their small coefficients by up to 7 μV/K. Our only test on a doped crystal whose bands overlap by over 0.1 eV in r²SCAN was Cu₃SbSe₄, which is really a semiconductor, and there it missed measured coefficients by up to 370 μV/K."}, "notes": ["BoltzTraP2 interpolated the bands from 599 k-points that symmetry leaves distinct, and misses further points near the edges by about 4 meV.", "Each mass is that of one parabolic band with as many holes and the same conductivity or Seebeck coefficient. Those are of the holes alone, and count the undoped crystal's own among them.", "The values without an axis are for grains of all orientations side by side.", "While one sign of carrier conducts, the coefficient depends on how the relaxation time changes with energy, and not on its length. The second set of values has scattering in proportion to the density of states, which in doped crystals missed measurements by more, nearly always falling short, and sometimes had the wrong sign. Among undoped semimetals it had the measured sign in CoSi, NbP, NbAs, TaAs and ScAs, but on r²SCAN's bands not in Fe₂VAl.", "Doping only moves the Fermi level in the static crystal's bands, which is crude at 10²¹ per cm³. Phonon drag and polarons are left out, and whether the crystal can be so doped or so heated isn't calculated."], "caution": "Some of these results are doubtful; see the notes after them.", "values": {"net_doping_per_cm3": [1e+18, 1e+19, 1e+20, 1e+21], "seebeck_coefficient_microvolt_per_K": {"300 K": [6, 10, 52, 64], "600 K": [12, 14, 38, 96], "900 K": [12, 13, 26, 92]}, "seebeck_coefficient_with_scattering_by_density_of_states_microvolt_per_K": {"300 K": [-19, -19, -21, -6], "600 K": [-31, -31, -32, -17], "900 K": [-28, -29, -29, -24]}, "seebeck_coefficient_by_axis_microvolt_per_K": {"a": {"300 K": [25, 29, 65, 66], "600 K": [33, 36, 59, 99], "900 K": [29, 30, 43, 98]}, "b": {"300 K": [-12, -8, 35, 69], "600 K": [-7, -5, 21, 103], "900 K": [2, 3, 16, 98]}, "c": {"300 K": [14, 19, 60, 58], "600 K": [19, 22, 44, 84], "900 K": [13, 14, 25, 79]}}, "conductivity_over_relaxation_time_1e18_per_ohm_m_s": {"300 K": [12, 12, 13, 41], "600 K": [19, 19, 19, 37], "900 K": [26, 26, 26, 37]}, "conductivity_over_relaxation_time_by_axis_1e18_per_ohm_m_s": {"a": {"300 K": [9.0, 9.1, 11, 36], "600 K": [14, 14, 15, 31], "900 K": [20, 20, 20, 30]}, "b": {"300 K": [15, 15, 15, 45], "600 K": [24, 24, 24, 42], "900 K": [34, 34, 34, 45]}, "c": {"300 K": [12, 12, 13, 43], "600 K": [18, 18, 19, 36], "900 K": [25, 25, 25, 34]}}, "undoped_seebeck_coefficient_microvolt_per_K": {"300 K": 5, "600 K": 11, "900 K": 12}, "undoped_seebeck_coefficient_with_scattering_by_density_of_states_microvolt_per_K": {"300 K": -19, "600 K": -31, "900 K": -28}, "undoped_seebeck_coefficient_by_axis_microvolt_per_K": {"a": {"300 K": 24, "600 K": 33, "900 K": 28}, "b": {"300 K": -12, "600 K": -7, "900 K": 2}, "c": {"300 K": 13, "600 K": 19, "900 K": 13}}, "undoped_conductivity_over_relaxation_time_1e18_per_ohm_m_s": {"300 K": 12, "600 K": 19, "900 K": 26}, "undoped_conductivity_over_relaxation_time_by_axis_1e18_per_ohm_m_s": {"a": {"300 K": 9.0, "600 K": 14, "900 K": 20}, "b": {"300 K": 15, "600 K": 24, "900 K": 34}, "c": {"300 K": 12, "600 K": 18, "900 K": 25}}, "undoped_carriers_of_each_sign_per_cm3": {"300 K": 6.5e+19, "600 K": 1.6e+20, "900 K": 3.3e+20}, "fermi_level_below_the_valence_band_top_eV": {"300 K": [0.07, 0.07, 0.1, 0.2], "600 K": [0.05, 0.05, 0.07, 0.18], "900 K": [0.03, 0.03, 0.05, 0.15]}, "conductivity_mass_in_electron_masses": {"300 K": [0.3, 0.31, 0.37, 0.68], "600 K": [0.55, 0.55, 0.58, 0.82], "900 K": [0.8, 0.8, 0.82, 0.98]}, "seebeck_mass_in_electron_masses": {"300 K": [0.92, 0.94, 1.2, 2.2], "600 K": [1.6, 1.6, 1.7, 2.1], "900 K": [1.9, 2.0, 2.0, 2.1]}, "highest_power_factor_over_relaxation_time_1e10_W_per_m_K2_s": {"300 K": 19, "600 K": 34, "900 K": 31}, "doping_at_that_power_factor_per_cm3": {"300 K": 6e+20, "600 K": 1e+21, "900 K": 1e+21}, "seebeck_coefficient_at_that_power_factor_microvolt_per_K": {"300 K": 80, "600 K": 96, "900 K": 92}, "overlap_of_these_bands_eV": 0.13}, "structure": {"cell": {"a": 6.395, "b": 3.844, "c": 7.551}, "sites": [["Ti", "4c", 0.0346, 0.25, 0.1832], ["Pd", "4c", 0.1431, 0.25, 0.5616], ["Ge", "4c", 0.2429, 0.25, 0.876]], "relaxed_in": "r²SCAN", "starting_structure": "a calculated one from the Materials Project"}, "ground_state": {"method": "r²SCAN", "program": "dft", "energy_above_hull_meV_per_atom": 0, "magnetic_order": "none"}, "notes_on_the_results": {"notes": ["The bands are r²SCAN's, corrected by a fit to HSE06's own levels at 54 k-points. Near the edges the fit misses a point that is left out of it by about 19 meV, on average.", "The bands have an overlap of 0.13 eV, against an overlap of 0.10 eV in r²SCAN with spin–orbit coupling. A narrow gap or an overlap can change much with the method, and these results with it.", "Within 0.3 eV of their top, the valence bands have maxima at a point near k = (0.02, 0, 0.33) (2 valleys), at a point near k = (0.33, 0, 0.06) (2 valleys, 0.02 eV lower) and at a point near k = (0.33, 0.17, 0.31) (8 valleys, 0.11 eV lower). Here k is in the reciprocal axes of the conventional cell. Near the valence band's top the fit misses one of HSE06's own levels by 28 meV, so a valley there may be only the fit's, and the holes' masses and coefficients may be well off. Valleys with a barrier of under 15 meV between them count as one.", "If the real crystal has a gap, even HSE06 may leave it too narrow or closed, since the structure was relaxed without one, which can move the bonds that set it.", "The undoped crystal's own electrons and holes change the coefficient by 10 μV/K or more up to 10²⁰ per cm³ at 300 K, up to 10²¹ at 600 K and up to 10²¹ at 900 K, and the second set's often at heavier doping and lower temperature too. Those values hang on the overlap, and on giving electrons and holes the same relaxation time.", "The undoped values hang on the overlap, and the coefficient above all on the assumption that electrons and holes have the same relaxation time. At 300, 600 and 900 K the two sets disagree even in its sign, so the bands alone don't settle it.", "The highest power factor is sought among the dopings of 10¹⁷ to 10²¹ per cm³ that give the coefficient the carriers' own sign, and leave the Fermi level within 0.5 eV of the overlap. At 600 and 900 K it is still rising at one of those limits. At 300, 600 and 900 K its coefficient is under 100 μV/K in size, so the carriers' own conduction of heat would leave a poor thermoelectric.", "The remaining notes are on the crystal's structure and ground state.", "The ground state's bands, in r²SCAN, touch or overlap only slightly, and that functional can close a real gap."]}, "run_times": {"this_property": ["r²SCAN+SOC single point with band energies, 13 runs (12 atoms, 280 k-points): from 30 s (bands at 12 k-points) to 61 s (bands at 66 k-points) on 16 vCPUs (AMD EPYC), summing to 9.1 min.", "Gaussian-process model of a hybrid's correction to the bands, 4 runs: 2 to 3 s each on 4 vCPUs (AMD EPYC), summing to 11 s.", "HSE06+SOC single point with band energies, 7 runs (12 atoms, 45 k-points, bands at 6 k-points, light settings): 4.7 to 6.0 min each on 32 vCPUs (AMD EPYC), summing to 36 min.", "BoltzTraP2, band interpolation and Boltzmann transport (12 atoms, 12 bands, 599 irreducible k-points): 22 s on 4 vCPUs (AMD EPYC).", "BoltzTraP2, band interpolation and search for valleys (12 atoms, 12 bands, 599 irreducible k-points): 16 s on 4 vCPUs (AMD EPYC).", "Together these used 22 vCPU-hours."]}}